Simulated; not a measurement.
{"series": "Capture at the levels of Se_Si–v_Si in silicon", "what_changes": "the charge", "about": "These values are gathered from the members' own records, and the series may have further members that aren't given here. A pair of members is compared in the methods that have both. The methods disagree on it if two put it in opposite orders, each by more than any stated margin, and it's otherwise too close to tell if one is within that margin. Signs are counted likewise. A percentage is null where the mean size is within the margin. Agreement between methods doesn't show that they're right.", "quantities": [{"quantity": "the level above the valence band, in eV", "methods_and_checks": ["DFT, in supercells of 120 to 224 sites, with the screened hybrid HSE06, r²SCAN with 1/ε∞ of exact exchange (DD-r²SCAN), the middle-range hybrid HISS and plain r²SCAN. Each has its own band edges and its own curves, along the line between the two charges' minima. A small v is a vacancy. HSE06's levels passed their lab check, missing 55 measured ones, mostly in Si, Ge and GaN, by 0.13 eV on average (10% of the gap), while HISS's and r²SCAN's failed it. HSE06's differences within a host missed by 0.14 eV, nearly their own mean size, its only three in oxides were about 0.4 eV too shallow, and no gate oxide or silicon nitride was checked."], "members": [{"member": "(+1/0)", "note": "Its own record has further notes.", "HSE06": 0.56, "DD-r²SCAN": 0.5, "HISS": 0.73, "r²SCAN": 0.32}, {"member": "(0/-1)", "note": "Its own record has further notes. It's outside the gap in r²SCAN.", "HSE06": 1.03, "DD-r²SCAN": 1.06, "HISS": 1.37, "r²SCAN": 0.82}], "agreement": {"margin": 0.03, "all methods": {"on_each_member's_sign": {"agree": 2, "disagree": 0}, "on_each_pair's_order": {"disagree": 0}}, "DD-r²SCAN against HSE06": {"on_each_member's_sign": {"agree": 2, "disagree": 0}, "on_each_pair's_order": {"disagree": 0}, "mean_difference": -0.015, "mean_absolute_difference_as_percent_of_the_mean_size": 5.7, "mean_absolute_difference_in_changes_between_members_as_percent_of_their_mean_size": 19.1}, "HISS against HSE06": {"on_each_member's_sign": {"agree": 2, "disagree": 0}, "on_each_pair's_order": {"disagree": 0}, "mean_difference": 0.255, "mean_absolute_difference_as_percent_of_the_mean_size": 32.1, "mean_absolute_difference_in_changes_between_members_as_percent_of_their_mean_size": 36.2}, "r²SCAN against HSE06": {"on_each_member's_sign": {"agree": 2, "disagree": 0}, "on_each_pair's_order": {"disagree": 0}, "mean_difference": -0.225, "mean_absolute_difference_as_percent_of_the_mean_size": 28.3, "mean_absolute_difference_in_changes_between_members_as_percent_of_their_mean_size": 6.4}}}, {"quantity": "the mean of the two charges' relaxation energies, in eV", "methods_and_checks": ["DFT, in supercells of 120 to 224 sites, with the screened hybrid HSE06, r²SCAN with 1/ε∞ of exact exchange (DD-r²SCAN), the middle-range hybrid HISS and plain r²SCAN. Each has its own band edges and its own curves, along the line between the two charges' minima. A small v is a vacancy. These missed their lab check: 20 in HSE06, mostly in GaN, were too large by 0.17 eV on average (53% of their mean), as an offset and not a factor, though changes within a host were good to 28%."], "members": [{"member": "(+1/0)", "note": "Its own record has further notes. r²SCAN's rests on an extended curve.", "DD-r²SCAN": 0.21, "r²SCAN": 0.18}, {"member": "(0/-1)", "note": "Its own record has further notes. r²SCAN's rests on an extended curve.", "HSE06": 0.19, "DD-r²SCAN": 0.17, "HISS": 0.19, "r²SCAN": 0.15}]}, {"quantity": "the classical barrier to capturing an electron, in eV, where the level is in the gap and the curves give one under 2.5", "methods_and_checks": ["DFT, in supercells of 120 to 224 sites, with the screened hybrid HSE06, r²SCAN with 1/ε∞ of exact exchange (DD-r²SCAN), the middle-range hybrid HISS and plain r²SCAN. Each has its own band edges and its own curves, along the line between the two charges' minima. A small v is a vacancy. These missed their lab check: half of 16 in HSE06 were 0.12 to 2.3 eV where the measured activation energy is under 0.09, so a high one doesn't show that the real capture is slow."], "members": [{"member": "(+1/0)", "note": "Its own record has further notes. HSE06's is 0.1 to 0.3, by where the extension begins. DD-r²SCAN's, HISS's and r²SCAN's rest on an extended curve. In HSE06 the range of the electron's barrier includes an extension from a point at which two orbitals seem to mix, which tends to be too high."}, {"member": "(0/-1)", "note": "Its own record has further notes.", "HSE06": 0.01, "DD-r²SCAN": 0.01, "HISS": 0.02}]}]}